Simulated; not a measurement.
{"formula": "LaCuPb", "space_group": "P6_3/mmc", "property": "relaxed structure and formation energy", "method": {"name": "r²SCAN", "program": "our DFT code", "known_error": "On alloys and other crystals with few anions or none in our tests, it missed measured formation enthalpies by 0.05 eV per atom and volumes by 1.5% on average."}, "notes": ["A learned potential took the relaxation's first steps, and DFT finished it. No distortion of lower symmetry was looked for, except any that an order of spins or orbitals brings, so the crystal may be unstable against one.", "The values with spin–orbit coupling rest on a further run, with no atom moved. All the others leave it out. In our tests on six compounds, our DFT code and VASP differed by 0.01 eV per atom on average in the coupling's effect on the formation energy.", "The hull is built from a list of measured and predicted phases of these elements, in the same method. Most of those were relaxed by a learned potential and then loosely by DFT, which in a few left the potential's cell as it was.", "In our tests the cohesive energies of 22 transition metals missed by 0.4 eV per atom on average, and a compound carries its elements' errors in proportion.", "Without spin–orbit coupling, which lowers free atoms of Tl, Pb, Bi and Po, the cohesive energy is too high.", "The states at the Fermi level are averaged over about 0.1 eV.", "The formation energy is relative to double hcp La, fcc Cu and fcc Pb.", "A real form can lie above another if it is made at high pressure or temperature. DFT can also misrank two forms, as r²SCAN puts rutile above anatase, and hcp Co above bcc."], "structure": {"cell": {"a": 4.641, "c": 8.328}, "sites": [["La", "2a", 0, 0, 0], ["Cu", "2c", "1/3", "2/3", 0.25], ["Pb", "2d", "1/3", "2/3", 0.75]], "relaxed_in": "r²SCAN", "before_relaxation": {"source": "a calculated one from the Materials Project", "space_group": "P6_3/mmc", "cell": {"a": 4.684, "c": 8.127}, "sites": [["La", "2a", 0, 0, 0], ["Cu", "2c", "1/3", "2/3", 0.25], ["Pb", "2d", "1/3", "2/3", 0.75]]}}, "values": {"formation_energy_eV_per_atom": -0.528, "energy_above_hull_meV_per_atom": 33, "cohesive_energy_eV_per_atom": 4.08, "band_gap_eV": 0.0, "states_at_fermi_level_per_eV_per_atom": 0.16, "unenhanced_sommerfeld_coefficient_mJ_per_K2_per_mol_of_atoms": 0.37, "density_g_per_cm3": 8.76, "volume_Å3_per_atom": 25.89, "magnetic_order": "none", "formation_energy_with_spin_orbit_eV_per_atom": -0.545, "band_gap_with_spin_orbit_eV": 0.0, "states_at_fermi_level_with_spin_orbit_per_eV_per_atom": 0.19, "dimensions_of_bonding": 3, "is_polar": false, "nearest_neighbours_Å": {"Cu–Pb": 2.68, "La–Cu": 3.39}, "neighbours": {"La": "6 Cu at 3.39 Å and 6 Pb at 3.39 Å", "Cu": "3 Pb at 2.68 Å and 6 La at 3.39 Å", "Pb": "3 Cu at 2.68 Å and 6 La at 3.39 Å"}, "lowest_mixture_of_other_formulas": [{"formula": "La4Pb3", "space_group": "I-43d", "share_of_atoms": 0.333, "formation_energy_eV_per_atom": -0.848, "structure_is_from": "the Materials Project"}, {"formula": "La3Pb4", "space_group": "Cmcm", "share_of_atoms": 0.333, "formation_energy_eV_per_atom": -0.752, "structure_is_by_analogy": true}, {"formula": "Cu", "share_of_atoms": 0.333}], "energy_above_that_mixture_meV_per_atom": 5}, "notes_on_the_results": {"notes": ["The crystal lies 33 meV per atom above another structure of this formula, one from Alexandria in space group F-43m. That structure has a formation energy of −0.561 eV per atom and 26.3 Å³ per atom, and is listed with 3 atoms in its primitive cell. On its own mesh of k-points, that structure's gap is zero in r²SCAN.", "The relaxed crystal is itself among the listed phases, one from the Materials Project, and the Materials Project or the COD lists a sample in its space group.", "No lower state came from starting with parallel spins.", "Its electrons could fill whole bands, but these overlap the next by at least 0.79 eV."]}, "run_times": {"relaxation_and_ground_state": ["Our DFT code, r²SCAN single point, 5 runs (6 atoms): from 6 s (320 k-points, light settings) to 38 s (320 k-points, spin-polarised, light settings) on 4 vCPUs, summing to 89 s.", "Our DFT code, r²SCAN relaxation (6 atoms, 320 k-points, 4 steps): 18 s on 4 vCPUs (AMD EPYC).", "Our DFT code, r²SCAN single point with band energies (6 atoms, 405 k-points, bands at 128 k-points): 22 s on 4 vCPUs (Intel Xeon).", "Our DFT code, r²SCAN single point with density of states (6 atoms, 196 k-points, 1,568-point k-mesh for the density of states): 17 s on 4 vCPUs (Intel Xeon).", "Our DFT code, r²SCAN+SOC single point with density of states (6 atoms, 196 k-points, 1,568-point k-mesh for the density of states): 57 s on 16 vCPUs (AMD EPYC).", "Together these used 25 vCPU-minutes."]}}